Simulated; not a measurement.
{"formula": "LiTaO2", "space_group": "P6_3/mmc", "property": "point defect", "of": {"defect": "F on O's site"}, "method": {"name": "r²SCAN supercell at one k-point, searched from several starting structures in PBEsol, corrected for its size, and set against HSE06's band edges", "program": "VASP 6.6.1, with our DFT code for the band edges and the permittivity, and pydefect 0.10.1 for the correction", "known_error": "Twenty donors' levels were 0.15 eV from measured ones on average, but the seven deeper than 0.1 eV were 0.4 off and the worst 1.4; formation energies were 0.5 eV off for Schottky and Frenkel pairs, nearly all in halides, and a like calculation of neutral oxygen vacancies was 0.8 eV off."}, "notes": ["Charges from +1 to −3 were calculated, in a supercell of 96 atoms whose images lie 10.0 Å apart. There, at one mean-value k-point, away from Γ, VASP relaxed 19 defect structures with PBEsol, and then, with r²SCAN, the best at each charge that the defect held. A relaxation stops, often at its first step in the second functional, once it is predicted to gain under 4 meV more in the first or 8 meV in the second, and that gain is counted. One that runs out of steps may have up to 50 meV left. The size correction (after Kumagai and Oba) uses a static permittivity of 8.7 to 16.7 by axis.", "A charge more negative than −1 would be unusual for this defect, and isn't counted. Its last electrons may be trapped on the host's atoms beside it. Whether a charge more negative than −1 is stable isn't known, since that turns on an energy that this method can't give.", "F₂ and O₂ are taken as no richer than at 1000 K and 1 bar, and all else is at 0 K.", "The remaining notes are on the crystal's structure and ground state.", "The gap in r²SCAN is typically 20 to 30% too narrow, by our tests.", "With spin–orbit coupling a gap in r²SCAN is usually too narrow, so it needn't be nearer the real one than the gap without."], "caution": "Some of these results are doubtful; see the notes after them.", "structure": {"cell": {"a": 2.891, "c": 10.48}, "sites": [["Li", "2a", 0, 0, 0], ["Ta", "2c", "1/3", "2/3", 0.25], ["O", "4f", "1/3", "2/3", 0.6227]], "relaxed_in": "r²SCAN", "starting_structure": "a calculated one from the Alexandria database"}, "values": {"host_band_gap_eV": 2.69, "stable_charges": [1, 0, -1], "further_charges_may_be_stable": true, "transition_levels": [{"charges": "+1/0", "above_valence_band_eV": 1.39, "below_conduction_band_eV": 1.31}, {"charges": "0/-1", "above_valence_band_eV": 1.46, "below_conduction_band_eV": 1.24}], "formation_energy_with_fermi_level_at_valence_band_top_eV": {"+1": 1.32, "0": 2.71, "-1": 4.16}, "formation_energy_with_fermi_level_in_mid_gap_eV": 2.67, "growth_for_these_energies": {"favours_the_defect": "most", "chemical_potentials_from_elements_at_0_K_eV": {"F": -4.84, "O": -4.42}, "in_equilibrium_with": ["elemental Ta", "solid LiF from the Materials Project", "solid LiTa₄O₈ (structure by analogy)"]}, "unpaired_electrons": {"+1": 0, "0": 1, "-1": 0}, "capture_of_a_carrier": {"charge_before": 0, "captures": "hole", "zero_phonon_line_eV": 1.39, "relaxation_energy_eV": 0.86, "mean_phonon_energy_meV": 43, "huang_rhys_factor": 19.7, "classical_barrier_to_nonradiative_capture_eV": 0.08, "emission_peak_if_radiative_eV": null, "emission_width_at_300_K_eV": null}}, "ground_state": {"method": "r²SCAN", "program": "our DFT code", "energy_above_hull_meV_per_atom": 0, "magnetic_order": "none"}, "notes_on_the_results": {"notes": ["Aligned by the mean electrostatic potential, HSE06's valence-band top lies 0.30 eV below r²SCAN's, and its conduction-band bottom 0.28 eV above r²SCAN's, whose gap is 2.12 eV with the supercell's settings. These values leave out spin–orbit coupling, which narrows the ground state's gap by 0.22 eV. Unless it is said below, a deep level stays put while those edges move, so its depth changes by that edge's shift.", "At a charge of +1, it has 3 Li at 2.15 Å and 3 Ta at 2.28 Å, where O had 3 Li at 2.11 Å and 3 Ta at 2.14 Å. At a charge of 0, with one unpaired electron and 52% of the atoms' spin on two Ta, it has 3 Li at 1.85 to 2.10 Å and 1 Ta at 2.27 Å, where O had 3 Li at 2.11 Å and 3 Ta at 2.14 Å (of which 2 Ta are now 2.57 to 2.69 Å away), and lies 0.6 Å off the site. At a charge of −1, it has 3 Li at 1.79 to 2.05 Å and 1 Ta at 2.26 Å, where O had 3 Li at 2.11 Å and 3 Ta at 2.14 Å (of which 2 Ta are now 2.89 Å away), and lies 0.8 Å off the site. At a charge of −2, with one unpaired electron and 59% of the atoms' spin on two Ta, it has 3 Li at 1.77 to 1.97 Å and 1 Ta at 2.28 Å, where O had 3 Li at 2.11 Å and 3 Ta at 2.14 Å (of which 2 Ta are now 2.97 Å away), and lies 0.9 Å off the site.", "At a charge of 0 the defect can capture a hole from the valence-band top, which frees 1.39 eV. The atoms then move, by 2.7 amu^½ Å in mass-weighted distance, and give 0.86 eV to phonons, so the emission peaks at 0.53 eV. Of that relaxation, 0.11 eV is the correction for the cell's size, mostly for the ions' polarisation beyond it. The motion and its forces are only those within the cell. By the forces that set off that motion, the phonons' mean energy is 43 meV, and so the Huang–Rhys factor is 20. That makes the band 0.45 eV wide at half its height in the cold, and 0.55 eV at 300 K. The two states' parabolas cross 0.08 eV up, which is the classical barrier to capture without light. Any error in HSE06's gap passes into these energies. Stiff modes rule the phonons' mean energy, so the Huang–Rhys factor is a lower bound. By these energies so much of what the capture frees goes to phonons that it would hardly give light, so its peak and width are only for information. In our tests in GaN, this method's emission peaks were 0.15 to 0.9 eV too low.", "These numbers aren't settled, and are only for information. With the Fermi level at the valence-band top, the formation energy came out at 6.67 eV at a charge of −2 and 9.48 eV at −3. Counted from the valence-band top, the runs put the level (−1/−2) at 2.51 eV.", "The charge 0 is stable by only 0.04 eV, which is within this method's error, so it may not be stable at all. Only the nearest neighbours are listed, so longer bonds may be left out. In such a compound of Ta, HSE06's gap may be too wide as well as too narrow, and the levels' depths err with it. The edges' error also passes into the formation energies of charged states, and of those with a shallow or localised carrier."]}, "run_times": {"this_property": ["Our DFT code, r²SCAN single point (8 atoms, 192 k-points): 3 s on 4 vCPUs (Intel Xeon 6975P-C).", "Our DFT code, HSE06 single point with band energies (8 atoms, 192 k-points, bands at 3 k-points): 24 s on 16 vCPUs (AMD EPYC).", "Our DFT code, r²SCAN single point with band energies (8 atoms, 300 k-points, bands at 4 k-points): 6 s on 4 vCPUs (AMD EPYC).", "Our DFT code, r²SCAN DFPT Γ-point phonons, permittivity and Born charges with their ground state (8 atoms, 243 k-points, further k-points of its own for the field's response): 12 s on 16 vCPUs (AMD EPYC).", "pydefect, finite-size charge corrections, 22 runs: 2 to 4 s each on 4 vCPUs, summing to 49 s.", "Its runs, timed or not, include those on the perfect crystal, and any on an element, but not those behind its hull of competing phases."]}}